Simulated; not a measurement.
{"formula": "C7H6Cl2O3S", "space_group": "P-1", "property": "electric field gradients and quadrupole couplings", "method": {"name": "r²SCAN+rVV10", "program": "dft", "known_error": "In our tests on 74 crystals, 83 quadrupole couplings of various elements lay typically 10% from the measured ones, and within 25% four times in five, though small ones can be far off."}, "notes": ["The gradients are for atoms at rest. Vzz is the tensor's principal value of largest size. A coupling is the size of eQVzz/h, for the isotope's tabulated quadrupole moment Q (Stone, IAEA, INDC(NDS)-0833, 2021). A site's number counts its element's sites in the structure's order.", "Our tests had no ²H. Where water or a CH₃, NH₃ or NH₄ group turns, a measured coupling is an average, and can be far smaller.", "The remaining notes are on the crystal's structure and ground state.", "In a crystal of molecules, the gap in r²SCAN+rVV10 was typically 35 to 45% narrower than by G₀W₀ in our tests."], "structure": {"cell": {"a": 6.084, "b": 8.031, "c": 10.243, "alpha": 74.56, "beta": 77.97, "gamma": 71.21}, "sites": [["C", "2i", 0.0438, 0.4912, 0.2312], ["C", "2i", 0.107, 0.622, 0.1015], ["C", "2i", 0.1101, 0.1696, 0.3598], ["C", "2i", 0.1256, 0.5915, 0.3159], ["C", "2i", 0.1531, 0.7408, 0.1835], ["C", "2i", 0.2026, 0.2989, 0.2414], ["C", "2i", 0.4442, 0.303, 0.2586], ["H", "2i", 0.0013, 0.3548, 0.6028], ["H", "2i", 0.1426, 0.5008, 0.7472], ["H", "2i", 0.192, 0.9286, 0.4669], ["H", "2i", 0.2126, 0.2511, 0.1489], ["H", "2i", 0.4455, 0.8294, 0.6998], ["H", "2i", 0.4648, 0.64, 0.838], ["O", "2i", 0.0921, 0.7907, 0.5816], ["O", "2i", 0.1362, 0.6264, 0.9819], ["O", "2i", 0.2639, 0.0136, 0.3908], ["S", "2i", 0.3874, 0.4429, 0.3823], ["Cl", "2i", 0.0875, 0.0608, 0.8149], ["Cl", "2i", 0.4218, 0.7937, 0.1289]], "relaxed_in": "r²SCAN+rVV10", "starting_structure": "a measured one from the Crystallography Open Database"}, "values": {"sites": {"C1": {"Vzz_1e21_V_per_m2": -1.31, "asymmetry": 0.62}, "C2": {"Vzz_1e21_V_per_m2": 4.95, "asymmetry": 0.17}, "C3": {"Vzz_1e21_V_per_m2": 4.11, "asymmetry": 0.73}, "C4": {"Vzz_1e21_V_per_m2": -1.91, "asymmetry": 0.67}, "C5": {"Vzz_1e21_V_per_m2": -3.8, "asymmetry": 0.7}, "C6": {"Vzz_1e21_V_per_m2": -0.91, "asymmetry": 0.65}, "C7": {"Vzz_1e21_V_per_m2": 2.53, "asymmetry": 0.6}, "H1": {"Vzz_1e21_V_per_m2": 2.72, "asymmetry": 0.04, "isotope": "2H", "quadrupole_coupling_size_MHz": 0.188, "highest_NQR_line_MHz": 0.143}, "H2": {"Vzz_1e21_V_per_m2": 2.65, "asymmetry": 0.02, "isotope": "2H", "quadrupole_coupling_size_MHz": 0.183, "highest_NQR_line_MHz": 0.139}, "H3": {"Vzz_1e21_V_per_m2": 2.19, "asymmetry": 0.16, "isotope": "2H", "quadrupole_coupling_size_MHz": 0.151, "highest_NQR_line_MHz": 0.12}, "H4": {"Vzz_1e21_V_per_m2": 2.65, "asymmetry": 0.03, "isotope": "2H", "quadrupole_coupling_size_MHz": 0.183, "highest_NQR_line_MHz": 0.138}, "H5": {"Vzz_1e21_V_per_m2": 2.79, "asymmetry": 0.02, "isotope": "2H", "quadrupole_coupling_size_MHz": 0.193, "highest_NQR_line_MHz": 0.146}, "H6": {"Vzz_1e21_V_per_m2": 2.69, "asymmetry": 0.02, "isotope": "2H", "quadrupole_coupling_size_MHz": 0.186, "highest_NQR_line_MHz": 0.14}, "O1": {"Vzz_1e21_V_per_m2": -13.1, "asymmetry": 0.33, "isotope": "17O", "quadrupole_coupling_size_MHz": 8.11, "highest_NQR_line_MHz": 2.38}, "O2": {"Vzz_1e21_V_per_m2": -16.8, "asymmetry": 0.48, "isotope": "17O", "quadrupole_coupling_size_MHz": 10.4, "highest_NQR_line_MHz": 2.99}, "O3": {"Vzz_1e21_V_per_m2": 12.3, "asymmetry": 0.07, "isotope": "17O", "quadrupole_coupling_size_MHz": 7.63, "highest_NQR_line_MHz": 2.29}, "S": {"Vzz_1e21_V_per_m2": -26.2, "asymmetry": 0.67, "isotope": "33S", "quadrupole_coupling_size_MHz": 43.9, "highest_NQR_line_MHz": 23.6}, "Cl1": {"Vzz_1e21_V_per_m2": 37.2, "asymmetry": 0.09, "Vzz_axis": "towards a neighbouring C", "isotope": "35Cl", "quadrupole_coupling_size_MHz": 73.4, "highest_NQR_line_MHz": 36.7}, "Cl2": {"Vzz_1e21_V_per_m2": 36.9, "asymmetry": 0.05, "Vzz_axis": "towards a neighbouring C", "isotope": "35Cl", "quadrupole_coupling_size_MHz": 72.8, "highest_NQR_line_MHz": 36.4}}}, "ground_state": {"method": "r²SCAN+rVV10", "program": "dft", "energy_above_hull_meV_per_atom": 278, "magnetic_order": "none"}, "notes_on_the_results": {"notes": ["By Löwdin's projections, Cl1's p orbital along the axis of Vzz holds 1.25 electrons, and the two across it 1.94 each on average; Cl2's p orbital along the axis of Vzz holds 1.26 electrons, and the two across it 1.94 each on average. These counts move charge from anions to cations, so they compare only between sites with like neighbours, and to about 0.03 electron. In our tests such counts followed large changes of a gradient, but not always those of about 10%."]}, "run_times": {"this_property": ["r²SCAN+rVV10 single point with electric field gradients (38 atoms, 90 k-points): 17 s on 16 vCPUs (AMD EPYC).", "r²SCAN+rVV10 single point (38 atoms, 90 k-points): 26 s on 16 vCPUs (AMD EPYC).", "Together these used 11 vCPU-minutes."]}}